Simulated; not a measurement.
{"formula": "Cr4GeS8", "space_group": "F-43m", "property": "effective masses", "method": {"name": "r²SCAN without spin–orbit coupling or phonons, as the bare bands' conductivity masses, averaged over each edge's carriers at 300 K", "program": "The DFT code and BoltzTraP2 26.3.1", "known_error": "We have no test on magnets, whose masses depend strongly on the functional."}, "notes": ["The distance to the next band is the least at one k-point, among the states within 0.1 eV of the edge.", "The masses are averaged over magnetic domains.", "Spin–orbit coupling splits a degenerate valence top, and in our tests on nine cubic crystals made the holes' density-of-states mass 1.8 times lighter.", "The moments are held in their order, which a real crystal may have lost at 300 K. Another order, even of nearly the same energy, can halve or double a heavy mass.", "The remaining notes are on the crystal's structure and ground state.", "r²SCAN can choose the wrong magnetic order, or give one to a crystal that really has none."], "caution": "Some of these results are doubtful; see the notes after them.", "values": {"electron_mass_mₑ": 0.44, "electron_density_of_states_mass_mₑ": 0.41, "effective_density_of_conduction_states_at_300_K_per_cm3": 6.5e+18, "distance_to_the_next_conduction_band_of_its_spin_eV": 0.89, "hole_mass_mₑ": 2.2, "hole_density_of_states_mass_mₑ": 3.3, "effective_density_of_valence_states_at_300_K_per_cm3": 1.5e+20, "distance_to_the_next_valence_band_of_its_spin_eV": 0.0}, "structure": {"cell": {"a": 9.866}, "sites": [["Cr", "16e", 0.385, 0.385, 0.385], ["Ge", "4a", 0, 0, 0], ["S", "16e", 0.1333, 0.1333, 0.1333], ["S", "16e", 0.6201, 0.6201, 0.6201]], "relaxed_in": "r²SCAN", "starting_structure": "a calculated one, made by putting other elements into a structure from the Materials Project or the Crystallography Open Database and relaxing it with the learned potential PET-OMat"}, "ground_state": {"method": "r²SCAN", "program": "dft", "energy_above_hull_meV_per_atom": 19, "magnetic_order": "antiferromagnetic"}, "notes_on_the_results": {"notes": ["Two bands of one spin meet at the valence top, to within 5 meV.", "The gap of these bands, 0.37 eV, is well under HSE06's, 0.84, but HSE06 can overstate the gaps of such compounds, so either may be the nearer.", "The real crystal may be a metal, without these band edges.", "The magnetic cell is twice as large as the crystal's primitive cell. That folds the bands, so the next band can be the same one, brought from another wavevector.", "The remaining notes are on the crystal's structure and ground state.", "In its magnetic order, a distortion strains the crystal by up to 0.8% and shifts atoms by up to 0.04 Å, which is averaged out in the structure that is given.", "Without a U, the gap in r²SCAN of a compound with moments on an open d shell can be several times too narrow."]}, "run_times": {"this_property": ["r²SCAN single point with band energies, 6 runs (26 atoms, 216 k-points, spin-polarised): from 44 s (bands at 20 k-points) to 3.9 min (bands at 320 k-points) on 16 vCPUs (AMD EPYC), summing to 14 min.", "BoltzTraP2, band interpolation and Boltzmann transport (26 atoms, 14 bands, 386 irreducible k-points): 9 s on 4 vCPUs (AMD EPYC).", "Together these used 3.6 vCPU-hours."]}}